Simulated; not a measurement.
{"formula": "Y2GeTe4", "space_group": "C2/m", "property": "Bader charges", "method": {"name": "r²SCAN+rVV10, with Bader's analysis of the density", "program": "our DFT code", "known_error": "In our tests on over 100 crystals, our DFT code's and VASP's mean charges of an element differed by 0.01 e in the median, and by about 0.3 e at most, in perchlorates, where our DFT code's match a calculation with all the electrons."}, "notes": ["Sites are numbered by element in the order of the structure's list, and are given only where an element's atoms differ by 0.05 e or more.", "A Bader charge is not an oxidation state: in a salt it's usually smaller, and in an alloy it also counts how the atoms share the space.", "Our own script averages the atoms' charges, and gives any maximum of the density on a bond between two like atoms of a non-metal or metalloid to those atoms.", "The values leave out spin–orbit coupling.", "The remaining notes are on the crystal's structure and ground state.", "Without spin–orbit coupling, a narrow gap in r²SCAN+rVV10 of a compound of Sb, Te, Hg or Tl can be too wide as well as too narrow.", "With spin–orbit coupling a gap in r²SCAN+rVV10 is usually too narrow, so it needn't be nearer the real one than the gap without."], "structure": {"cell": {"a": 15.7, "b": 4.319, "c": 7.574, "beta": 117.35}, "sites": [["Y", "4i", 0.2629, 0, 0.2776], ["Ge", "2a", 0, 0, 0], ["Te", "4i", 0.1155, 0, 0.4425], ["Te", "4i", 0.371, 0, 0.0257]], "relaxed_in": "r²SCAN+rVV10", "starting_structure": "a calculated one from the Alexandria database"}, "values": {"mean_charges_e": {"Y": 1.84, "Ge": 0.53, "Te": -1.05}, "charges_of_unlike_sites_e": {"Te1": -1.09, "Te2": -1.02}, "mean_basin_volumes_Å3": {"Y": 16.4, "Ge": 20.2, "Te": 43.8}}, "ground_state": {"method": "r²SCAN+rVV10", "program": "our DFT code", "energy_above_hull_meV_per_atom": 72, "magnetic_order": "none"}, "run_times": {"this_property": ["Our DFT code, r²SCAN+rVV10 single point with Bader charges (7 atoms, 200 k-points): 23 s on 4 vCPUs (AMD EPYC)."]}}